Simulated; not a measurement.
{"what": "The passage of one Ca atom through monolayer h-BN with a four-atom hole (one N and its three neighbours) whose 6 rim atoms are replaced by O.", "series": ["Metals through monolayer h-BN with a four-atom hole (one N and its three neighbours) whose 6 rim atoms are replaced by O (the metal changes)", "Ca through openings in monolayer h-BN (the opening changes)"], "method": "Plane-wave PAW DFT in our DFT code, with a smooth cutoff about 540 eV, Gaussian smearing of 0.01 eV, a dipole correction and a search for lower electronic states at each minimum and top. Structures, and every value that names no other method, are from r²SCAN+rVV10 on Γ alone, at its own lattice constant. The values of HSE06+rVV10, rev-vdW-DF2, RPBE are single points at those structures, and not their own minima or saddles. HSE06's rVV10 has our DFT code's own fitted damping. RPBE has no dispersion. The periodic cell is neutral, with one guest, and the sheet free-standing, with no substrate, metal film or field. Energies are static, with no zero-point or thermal terms, and with collinear spin and no spin–orbit coupling.", "search": "The learned potential PET-MAD-S 1.6 proposed the structures: it dropped the atom on up to ten spots of each face (or of one, where they're alike) and put it at 16 random places in the sheet, all within 3.1 Å of the defect's middle. The minima and tops given here were then relaxed in r²SCAN+rVV10, with every atom free and the cell fixed, the tops by a climbing elastic band. The atom was also dropped into the widest channel in r²SCAN+rVV10 itself. The path is the lowest over all those hops, which may be joined through copies by symmetry. Hops that looked far lower than the highest weren't climbed. No path was tried on which the atom stays behind in place of one of the sheet's, so a lower route may exist.", "lab_check": "The barriers are unchecked, as we found no measured one for a metal's passage through a known opening. Against related measurements, mostly on supported sheets or bulk crystals, r²SCAN+rVV10 missed two of our marks. Taking a top under the free atom's energy plus 0.3 eV as passable, it gave 4 of 5 reported outcomes (3 of them inferred with DFT's help), but not the only one that was blocked, Au at bilayer silica. For K on graphene it gave a binding 46% (0.46 eV) stronger, and a height just over 7% lower, than those on graphite, against marks of 25% and 7%. It met our marks on 6 bond lengths in graphene's holes (1.2% off on average; 4 are EXAFS fits of N-doped carbon powders) and on adatoms' sites and magnetism (5 of 6 right, but not Co's site).", "known_errors": "The search can miss a lower path or minimum. A second one, with other random starts and twice the effort, moved 5 of 58 random cases' barriers by over 0.1 eV: one down by 0.4 eV (53%), and four up by 8 to 14%. Another learned potential led DFT to a barrier over 0.1 eV lower in 2 of 27 (by 4 to 5%), and to such a deeper minimum in 1 of 28 (by 7% of its binding). Cells about twice as large moved 10 barriers by 0.05 eV on average (1.5% of their mean, but 45% of the smallest), and their binding energies by up to 7%, though the cases that depend most on the k-mesh weren't among them. In 4 cases VASP, on the same structures, differed by up to 0.02 eV in the barrier (at most 8%) and up to 0.13 eV in the binding energy (29% of that one).", "definitions": "A minimum counts if the guest has pulled none of the sheet's atoms from its place and lies within 3.9 Å of the defect's axis, or else only where no other was found. A landing is the lowest such one that an atom dropped from that side relaxed into, which can lie within the sheet, or at which the proposed paths stopped at over 0.5 Å from the middle on that side, if the way from there has the same top. A barrier is the path's top over that landing, so it leaves out the energy to get away again afterwards. The binding energy is the free atom's and the empty sheet's, less that of the deepest minimum that counts, which needn't lie on the path. A height is over the sheet's middle plane, as that lies about the atom. The solid metal is fcc Ca.", "empty_sheet": {"cell": "B33O6N29", "unstrained_lattice_constant_A": 2.499, "faces_are_alike": true, "widest_straight_channel_radius_to_the_nuclei_A": 2.56, "buckling_A": 0.01, "cell_moment_muB": {"r²SCAN+rVV10": 0.0, "HSE06+rVV10": 0.0, "rev-vdW-DF2": 0.0, "RPBE": 0.0}, "highest_filled_and_lowest_empty_level_from_the_upper_vacuum_eV": {"r²SCAN+rVV10": [-6.24, -0.85], "HSE06+rVV10": [-6.8, -1.04]}, "about": "This is the lowest form that was found from starts near the plain cut. One whose atoms have hopped to other sites could be lower.", "largest_move_as_the_opening_relaxed_A": 0.1}, "free_atom_moment_muB": {"r²SCAN+rVV10": 0.0, "HSE06+rVV10": 0.0, "rev-vdW-DF2": 0.0, "RPBE": 0.0}, "outcome": "From above the atom relaxes as far as it does from below, so no barrier was found on the way in. What holds it back is the depth of its minimum. In r²SCAN+rVV10 the opening holds the atom 1.3 eV more tightly than the perfect sheet does, so getting away costs more than passing.", "energies": {"barrier_from_above_eV": {"r²SCAN+rVV10": 0.0}, "binding_energy_eV": {"r²SCAN+rVV10": 1.46, "HSE06+rVV10": 1.14, "rev-vdW-DF2": 1.42, "RPBE": 0.45}, "deepest_minimum_over_the_solid_metal_eV": {"r²SCAN+rVV10": 0.77}, "deepest_minimum_over_an_adatom_on_the_perfect_sheet_eV": {"r²SCAN+rVV10": -1.27, "HSE06+rVV10": -0.92, "rev-vdW-DF2": -1.22, "RPBE": -0.55}}, "agreement": {"binding_energy": "The 4 functionals span 1.01 eV (69% of r²SCAN+rVV10's value), and agree on the sign."}, "landing_from_above": {"height_A": -0.0, "nearest_neighbours_A": {"O": [2.54, 2.54, 2.54, 2.54, 2.54, 2.54], "B": [2.96, 2.96, 2.96]}, "guest_hirshfeld_moment_muB": 0.0, "guest_bader_charge_e": 0.72, "largest_move_of_a_sheet_atom_A": 0.04, "cell_moment_muB": {"r²SCAN+rVV10": 0.0, "HSE06+rVV10": 0.0, "rev-vdW-DF2": 0.0, "RPBE": 0.0}, "highest_filled_and_lowest_empty_level_from_the_upper_vacuum_eV": {"r²SCAN+rVV10": [-2.2, -1.62], "HSE06+rVV10": [-2.3, -1.48]}}, "structures": {"about": "Cartesian positions in Å, from r²SCAN+rVV10, of the guest and of 24 of the sheet's atoms about its way.", "cell": [[14.996, 0.0, 0.0], [-7.498, 12.987, 0.0], [0.0, 0.0, 14.0]], "empty": ["B -2.44 2.88 0.00", "O -1.20 2.26 0.00", "B 1.28 -3.55 0.00", "N 2.50 -4.32 0.00", "O 1.35 -2.17 0.00", "O 2.56 -0.09 0.00", "B 0.00 2.93 0.00", "O 1.20 2.26 0.00", "N 0.00 4.36 0.00", "B 2.53 -1.46 0.00", "N 3.78 -2.18 0.00", "B 3.71 0.67 0.00", "N 4.99 -0.01 0.00", "B 2.44 2.88 0.00", "N 3.68 2.13 0.00", "N -2.50 -4.32 0.00", "N -3.78 -2.18 0.00", "B -3.71 0.67 0.00", "O -2.56 -0.09 0.00", "N -3.68 2.13 0.00", "B -1.28 -3.55 0.00", "N 0.00 -4.25 0.00", "B -2.53 -1.46 0.00", "O -1.35 -2.17 0.00"], "landing_from_above": ["Ca 0.00 0.00 0.00", "B -2.44 2.88 0.00", "O -1.19 2.25 0.00", "B 1.27 -3.56 0.00", "N 2.50 -4.32 0.00", "O 1.35 -2.15 0.00", "O 2.54 -0.10 0.00", "B 0.00 2.96 0.00", "O 1.19 2.25 0.00", "N 0.00 4.37 0.00", "B 2.57 -1.48 0.00", "N 3.79 -2.19 0.00", "B 3.72 0.68 0.00", "N 4.99 -0.01 0.00", "B 2.44 2.88 0.00", "N 3.68 2.12 0.00", "N -2.50 -4.32 0.00", "N -3.79 -2.19 0.00", "B -3.72 0.68 0.00", "O -2.54 -0.10 0.00", "N -3.68 2.12 0.00", "B -1.27 -3.56 0.00", "N 0.00 -4.25 0.00", "B -2.57 -1.48 0.00", "O -1.35 -2.15 0.00"]}, "run_times": ["relaxation with r²SCAN+rVV10 in our DFT code (2 atoms): 4 s on 8 vCPUs (AMD EPYC).", "starting structures, relaxed by the learned potential PET-MAD-S 1.6 (68 atoms): 58 s on 4 vCPUs (AMD EPYC).", "r²SCAN+rVV10 relaxations in our DFT code, with searches for lower electronic states, 8 runs (68 to 69 atoms): 30 to 281 s each on 16 vCPUs (AMD EPYC, Intel Xeon).", "a search for resting places and paths, by the learned potential PET-MAD-S 1.6 (69 atoms): 99 s on 8 vCPUs (Intel Xeon).", "single points in our DFT code, with searches for lower electronic states, by r²SCAN+rVV10, rev-vdW-DF2, RPBE, 3 runs (1 to 69 atoms): 61 to 537 s each on 16 vCPUs (AMD EPYC, Intel Xeon).", "HSE06+rVV10 single point in our DFT code, started from r²SCAN+rVV10's, with searches for lower electronic states, 3 runs (1 to 69 atoms): 17 to 36 s each on one H100.", "r²SCAN+rVV10 relaxation of the solid metal in our DFT code (1 atoms): 45 s on 8 vCPUs (AMD EPYC 9755)."]}